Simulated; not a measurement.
{"formula": "In3AlP4", "space_group": "P-43m", "property": "Bader charges", "method": {"name": "r²SCAN, with Bader's analysis of the density", "program": "our DFT code", "known_error": "In our tests on over 100 crystals, our DFT code's and VASP's mean charges of an element differed by 0.01 e in the median, and by about 0.3 e at most, in perchlorates, where our DFT code's match a calculation with all the electrons."}, "notes": ["A Bader charge is not an oxidation state: in a salt it's usually smaller, and in an alloy it also counts how the atoms share the space.", "Our own script averages the atoms' charges, and gives any maximum of the density on a bond between two like atoms of a non-metal or metalloid to those atoms.", "The remaining notes are on the crystal's structure and ground state.", "The gap in r²SCAN is typically 20 to 30% too narrow, by our tests."], "structure": {"cell": {"a": 5.793}, "sites": [["In", "3c", 0, 0.5, 0.5], ["Al", "1a", 0, 0, 0], ["P", "4e", 0.2385, 0.2385, 0.2385]], "relaxed_in": "r²SCAN", "starting_structure": "a calculated one from the Alexandria database"}, "values": {"mean_charges_e": {"In": 0.97, "Al": 2.17, "P": -1.27}, "mean_basin_volumes_Å3": {"In": 21.2, "Al": 6.7, "P": 31.0}}, "ground_state": {"method": "r²SCAN", "program": "our DFT code", "energy_above_hull_meV_per_atom": 9, "magnetic_order": "none"}, "run_times": {"this_property": ["Our DFT code, r²SCAN single point with Bader charges (8 atoms, 256 k-points): 13 s on 4 vCPUs (Intel Xeon)."]}}